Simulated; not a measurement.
{"formula": "Y2.167Dy0.833Co2Ge4", "space_group": "C2/m", "property": "random alloy", "of": {"alloy": "(Y1-xDyx)3Co2Ge4", "x": 0.278}, "method": {"name": "r²SCAN on a special quasirandom cell of 54 atoms, at 0 K and without the entropy of mixing", "program": "Our DFT code, and icet 4.0 for the arrangement", "known_error": "We have no test on such alloys, and in our tests on eight alloys of two metals, the mixing energy missed the measured or fitted one by 17 meV per atom on average, and by 48 in Cu–Au."}, "notes": ["Holding 4f in the core leaves false steps in volume: in our tests on insulators it was about 2% too large with Pr or Nd and 1 to 2% too small with Dy to Tm, against about 0.5% too large with La, Y or Lu. So the end members' difference in size, and the mixing energy that comes from it, can be far off where that difference is small.", "All these orders and moments are of the electrons outside the 4f shells of Dy, which are held in the core. Real 4f moments add to or oppose them, and can outweigh them.", "In our tests on metals, r²SCAN made strong magnets' moments 14% too large on average, and gave moments to many that have no magnetic order, which can also shift a mixing energy.", "Dy is spread evenly over 2 kinds of site, though real atoms may prefer one.", "Dy is calculated as trivalent, with its 4f electrons held in the core, so their moment and levels are left out. Its PAW file is pslibrary's, regenerated with an added f projector that was set by agreement with VASP."], "structure": {"cell": {"a": 10.618, "b": 4.157, "c": 8.041, "beta": 107.87}, "sites": [[{"Y": 0.722, "Dy": 0.278}, "2a", 0, 0, 0], [{"Y": 0.722, "Dy": 0.278}, "4i", 0.3751, 0, 0.3081], ["Co", "4i", 0.311, 0, 0.6337], ["Ge", "4i", 0.0976, 0, 0.4005], ["Ge", "4i", 0.2902, 0, 0.9207]], "relaxed_in": "r²SCAN", "starting_structure": "one between the relaxed Y3Co2Ge4 and Dy3Co2Ge4, both begun in the structure of Y3Co2Ge4, which is a calculated one from the Materials Project"}, "values": {"mixing_energy_meV_per_atom": 0.3, "interaction_parameter_eV_per_shared_site": 0.005, "formation_energy_eV_per_atom": -0.729, "net_spin_moment_without_4f_moments_μB_per_atom": 0.0, "mean_sizes_of_spin_moments_in_atomic_spheres_without_4f_moments_μB": {"Co": 1.2}, "density_g_per_cm3": 7.24, "volume_Å3_per_atom": 18.77, "volume_above_vegards_law_percent": 0.0}, "ground_state": {"method": "r²SCAN", "program": "our DFT code", "energy_above_hull_meV_per_atom": 19}, "notes_on_the_results": {"notes": ["Among measured and predicted phases the hull is of DyCo2Ge2 (I4/mmm), YGe (Cmcm) and YCo2Ge2 (I4/mmm), and lies 19 meV per atom below the end members in this structure, from which the mixing energy is taken.", "The mixing energy takes the end members on the cell's own k-points, and would be 0.3 meV per atom with them on their usual meshes. In our tests on small cells of metals, the k-points left errors of up to 4 meV per atom in the mixing energy.", "The cell's spins were started in the antiferromagnetic order that was found for Y3Co2Ge4. No other start was tried, so a lower state may exist, and a real alloy's spins may be disordered. The mixing energy is taken from each end member's own lowest state, which for Dy3Co2Ge4 is antiferromagnetic.", "The structure is the supercell's average, in Y3Co2Ge4's symmetry, and the atoms lie up to 0.01 Å from its sites. A learned potential took the relaxation's first steps, and DFT finished it.", "The formation energy is relative to hcp Dy (taken without spin, though weak 5d moments would lower that metal by about 20 meV per atom in r²SCAN with 4f frozen), hcp Y (ferromagnetic in r²SCAN, unlike the real metal; the moments lower that metal by about 40 meV per Y atom), ferromagnetic fcc Co (lower in r²SCAN than its usual form) and diamond Ge.", "Holding 4f in the core leaves false steps in formation energy from one lanthanide to the next. Gd's and Lu's, with 4f in the valence, are 0.15 and 0.2 too weak on that scale. The steps are smaller in alloys. r²SCAN puts the magnetic metals Cr, Fe and Co too low in energy beside many of their compounds, so one that has been made can seem unstable, most of all where that element is among its competing phases. In our tests, the formation energies of CoSb, Co₂P, Zr₂Co, HfCo₂, FeGe, FeSi and Cr₃Si lay about 0.1 to 0.2 eV per atom above measured ones, but those of Pt's alloys with Cr or Fe (CrPt₃, FePt, FePt₃ and Fe₃Pt) lay about as far below. A frozen 4f shell overstates the lanthanides' contraction."]}, "run_times": {"this_property": ["Our DFT code, r²SCAN single point, 2 runs (9 atoms): 11 s (200 k-points, light settings) and 14 s (60 k-points, spin-polarised) on 4 vCPUs (Intel Xeon).", "Our DFT code, r²SCAN single point, 18 runs (spin-polarised): from 9 s (9 atoms, 240 k-points, light settings) to 56 s (18 atoms, 288 k-points) on 16 vCPUs (AMD EPYC), summing to 5.6 min.", "Our DFT code, r²SCAN relaxation, 2 runs (spin-polarised): 25 s (9 atoms, 240 k-points, 7 steps) and 43 s (18 atoms, 140 k-points, 6 steps) on 16 vCPUs (AMD EPYC).", "Our DFT code, r²SCAN single point with band energies (18 atoms, 288 k-points, bands at 370 k-points, spin-polarised): 2.1 min on 16 vCPUs (AMD EPYC).", "The learned potential PET-OMat, first guess at the structure, which DFT may not use (9 atoms): 8 s on 4 vCPUs (Intel Xeon).", "Our DFT code, r²SCAN single point, 2 runs (9 atoms): 15 s (240 k-points, light settings) and 29 s (60 k-points, spin-polarised) on 4 vCPUs (Intel Xeon).", "Our DFT code, r²SCAN single point, 20 runs (spin-polarised): from 8 s (9 atoms, 240 k-points, light settings) to 9.9 min (54 atoms, 5×5×5 k-mesh) on 16 vCPUs, summing to 18 min.", "Our DFT code, r²SCAN relaxation, 3 runs (spin-polarised): from 29 s (9 atoms, 240 k-points, 7 steps) to 7.7 min (54 atoms, 48 k-points, 5 steps) on 16 vCPUs (AMD EPYC), summing to 8.7 min.", "Our DFT code, r²SCAN single point with band energies (18 atoms, 288 k-points, bands at 370 k-points, spin-polarised): 2.5 min on 16 vCPUs (AMD EPYC).", "The learned potential PET-OMat, relaxations of the shaken end members, with the choice of their supercell (54 atoms): 23 s on 4 vCPUs (Intel Xeon).", "icet and the learned potential PET-OMat, search for a special quasirandom structure, and its relaxation to start DFT from (54 atoms): 21 s on 4 vCPUs (Intel Xeon).", "Together these used 10 vCPU-hours.", "Its runs, timed or not, include those on its pure end members."]}}